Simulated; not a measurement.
{"formula": "Sc5Si2As", "space_group": "I4/mcm", "property": "a calculation that gave no result", "of": {"calculation": "magnetocrystalline anisotropy", "settings": {"functional": "r2SCAN", "self-consistent": false}}, "method": {"name": "magnetocrystalline anisotropy, for the crystal as relaxed in r²SCAN", "program": "dft"}, "notes": ["The remaining notes are on the crystal's structure and ground state.", "r²SCAN can give a metal moments that are too large, or that the real one lacks, and can choose the wrong order."], "structure": {"cell": {"a": 7.024, "c": 12.686}, "sites": [["Sc", "4c", 0, 0, 0], ["Sc", "16l", 0.1668, 0.6668, 0.1456], ["Si", "8h", 0.3709, 0.8709, 0], ["As", "4a", 0, 0, 0.25]], "relaxed_in": "r²SCAN", "starting_structure": "a calculated one from the Alexandria database"}, "ground_state": {"method": "r²SCAN", "program": "dft", "energy_above_hull_meV_per_atom": 67, "magnetic_order": "ferromagnetic"}, "notes_on_the_results": {"notes": ["The anisotropy is not settled, since the spins' response to spin–orbit coupling could not be solved."]}, "run_times": {"this_calculation": ["r²SCAN single point with force-theorem magnetic anisotropy, stopped by an error (16 atoms, 147 k-points, spin-polarised): 30 s on 16 vCPUs (AMD EPYC)."]}}